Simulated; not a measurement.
{"formula": "Mn2Ti3O8", "space_group": "C2/m", "property": "electronic permittivity and Born charges", "method": {"name": "HSE06 perturbation theory, with the ions held, on the structure from r²SCAN+U (U = 1.7 eV on Mn and 1.4 eV on Ti), in its magnetic order", "program": "dft", "known_error": "In our tests of HSE06 on 15 magnetic insulators, beside four in which it gave no value or didn't finish, the electronic permittivity was typically 6% from the measured one, and no crystal's mean error was much over 10%, except in two compounds of Eu, whose values were 20 and 51% too high."}, "notes": ["The indices and the reflectance, at normal incidence, hold well below the gap and above the vibrations, and the polarisability is by Clausius and Mossotti's relation. A single permittivity is a mean over directions, and the single index and the reflectance follow from the mean electronic permittivity. The principal indices are listed lowest first, and the birefringence is their spread.", "Tensors have x along a and y in the plane of a and b, and a Born tensor is that of the atom at its site's listed position, with a row for each direction of the field. An element's sites are numbered in the structure's order.", "The structure's stability wasn't tested in HSE06.", "The remaining notes are on the crystal's structure and ground state.", "In our tests on oxides of divalent Mn or Ni, the gap in r²SCAN with a U was mostly too narrow, by up to 1.8 eV.", "r²SCAN+U can choose the wrong magnetic order, or give one to a crystal that really has none."], "structure": {"cell": {"a": 10.562, "b": 5.985, "c": 5.001, "beta": 111.04}, "sites": [["Mn", "4i", 0.2795, 0, 0.845], ["Ti", "2a", 0, 0, 0], ["Ti", "4h", 0, 0.2661, 0.5], ["O", "4i", 0.1042, 0, 0.413], ["O", "4i", 0.3953, 0, 0.5705], ["O", "8j", 0.1116, 0.2245, 0.9016]], "relaxed_in": "r²SCAN+U (U = 1.7 eV on Mn and 1.4 eV on Ti)", "starting_structure": "a calculated one from the Alexandria database"}, "values": {"electronic_permittivity": 4.71, "refractive_index": 2.17, "principal_refractive_indices": [2.018, 2.239, 2.248], "birefringence": 0.23, "reflectance_below_the_gap": 0.136, "electronic_polarisability_Å3_per_formula_unit": 19.5, "electronic_permittivity_tensor": [[4.15, 0, -0.26], [0, 5.01, 0], [-0.26, 0, 4.98]], "born_charges_e": [{"site": "Mn", "mean": 2.61, "tensor": [[3.17, 0, 0.27], [0, 2.24, 0], [0.43, 0, 2.43]]}, {"site": "Ti1", "mean": 5.38, "tensor": [[4.57, 0, -1.75], [0, 5.22, 0], [-2.31, 0, 6.34]]}, {"site": "Ti2", "mean": 4.92, "tensor": [[2.87, 0, -0.28], [0, 6.49, 0], [-0.22, 0, 5.39]]}, {"site": "O1", "mean": -2.65, "tensor": [[-1.79, 0, 0.11], [0, -2.8, 0], [0.22, 0, -3.37]]}, {"site": "O2", "mean": -2.43, "tensor": [[-2.22, 0, 0.56], [0, -3.68, 0], [0.59, 0, -1.38]]}, {"site": "O3", "mean": -2.57, "tensor": [[-2.16, -0.59, 0.11], [-0.69, -2.43, 0.48], [0.07, 0.38, -3.12]]}]}, "ground_state": {"method": "r²SCAN+U", "program": "dft", "energy_above_hull_meV_per_atom": 35, "magnetic_order": "antiferromagnetic"}, "run_times": {"this_property": ["HSE06 single point (26 atoms, 18 k-points, spin-polarised): 48 s on 16 vCPUs (AMD EPYC).", "HSE06 DFPT permittivity and Born charges with their ground state (26 atoms, 18 k-points, spin-polarised): 20 min on 32 vCPUs (AMD EPYC).", "Together these used 11 vCPU-hours."]}}